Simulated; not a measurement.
{"material": "amorphous Ge₁₆As₁₁Se₇₃", "family": "selector and phase-change alloys", "design": {"base": "Se", "second": "As", "second_percent": 11, "third": "Ge", "third_percent": 16, "fourth": null, "fourth_percent": 0}, "nominal_atomic_percent": {"As": 11.0, "Ge": 16.0, "Se": 73.0}, "method": "One cell of this glass, which learned potentials quenched from the melt and DFT then relaxed. One cell's values scatter about the glass's. The melts were cooled under a load, which was chosen to bring six trial glasses near their measured densities. So fast a quench leaves more disorder than a real glass has, and the composition may really crystallise or unmix. VASP then calculated the cells in r²SCAN+rVV10 at one k-point, without spin. A cell counts as relaxed if no force is over 0.15 eV/Å. A learned potential proposes how the ions follow a strain or a field, and directions in which it slides are pinned. That can leave one cell's modulus a fifth too high. The moduli are Voigt's averages, an upper bound. Neighbours are counted within 0.4 Å of the sum of their covalent radii but not across four-membered rings, and their means are over the atoms. The mean bond length averages each kind of bond's median. The formation energy is from the elements' crystals and molecules, whose runs had their own cutoff and k-meshes, with no correction. The electrons' responses are plain r²SCAN's. The spectrum is of independent electrons on a finer mesh, with the empty bands raised by HSE06's shift. Tauc's line is fitted where α is 100,000 to 400,000 per cm. The index is at 1550 nm, from that spectrum alone. The index leaves out the defects' absorption, below the Tauc gap or under 0.25 eV in r²SCAN. A nearly gapless cell's index can be a fifth from the others'.", "check_against_measurements": {"summary": "Against measurements on chalcogenide films and glasses, this method's mean error, and its root-mean-square error in a change, were: density 3% low and 4% (32 cases, and 1 with no value); Young's modulus 14% low and 20% (32 cases); index 7% high and 11% (18 cases); dielectric constant κ 4% high and 24% (8 cases, and 2 with no value); Tauc gap 22% low and 29% (27 cases). Over amorphous materials of all sorts, they were 1% high and 2% for 50 bond lengths, and 1% high and 13% for 53 coordination numbers. Between like materials the Tauc gap did no better than predicting no change. There were too few cases to judge dielectric constant κ. No formation energy or thermal conductivity was compared.", "properties": {"density": {"bar": "met", "least_change_taken_as_resolved": "10%"}, "Young's modulus": {"bar": "missed, with an error in a change of 20%, against a bar of 13% and 44% for predicting no change", "least_change_taken_as_resolved": "22%"}, "refractive index": {"bar": "missed, with an error in a change of 11%, against a bar of 3.5% and 22% for predicting no change", "least_change_taken_as_resolved": "13%"}, "mean bond length": {"bar": "missed, with an error in a change of 2.7% among films, against a bar of 2% and 22% for predicting no change", "least_change_taken_as_resolved": "4%"}, "mean coordination number": {"bar": "missed, with an error in a change of 13% (15% among films), against a bar of 10% and 69% for predicting no change", "least_change_taken_as_resolved": "17%"}}, "failed": {"Tauc gap, between like materials": "an error in a change of 29%, against a bar of 9% and 24% for predicting no change"}}, "atoms_in_the_cell": {"As": 10, "Ge": 16, "Se": 72}, "density_g_per_cm3": 4.194, "youngs_modulus_gpa": 13.479, "mean_coordination": 2.429, "mean_bond_length_angstrom": 2.388, "formation_energy_ev_per_atom": -0.1, "static_dielectric_constant": 8.006, "refractive_index": 2.521, "tauc_gap_ev": 1.706, "bulk_modulus_gpa": 10.539, "shear_modulus_gpa": 5.237, "electronic_dielectric_constant": 6.224, "hse06_gap_between_levels_at_gamma_ev": 1.892, "failures": [], "structure_from_the_learned_potential": {"cubic_cell_side_angstrom": 14.488, "positions_angstrom": {"As": [[4.574, 8.545, 5.91], [14.084, 7.075, 14.147], [13.37, 14.033, 6.375], [6.124, 14.089, 12.313], [7.156, 12.389, 2.113], [1.115, 4.346, 7.791], [2.505, 12.899, 3.062], [12.365, 14.332, 0.022], [7.081, 3.894, 6.19], [12.51, 3.161, 12.889]], "Ge": [[11.342, 5.539, 9.85], [4.658, 12.769, 9.395], [9.653, 6.358, 6.58], [6.029, 0.904, 3.248], [0.76, 1.693, 14.431], [4.995, 1.181, 6.803], [13.351, 11.171, 8.158], [14.213, 3.779, 5.025], [6.741, 10.394, 11.033], [14.023, 8.174, 9.969], [9.544, 3.682, 11.529], [6.203, 4.392, 1.557], [10.224, 11.533, 0.378], [5.718, 7.191, 2.634], [3.654, 3.42, 13.632], [3.366, 9.848, 3.072]], "Se": [[2.738, 8.02, 4.43], [12.17, 12.083, 13.651], [8.982, 10.753, 10.285], [2.475, 5.259, 12.7], [11.674, 6.593, 7.791], [10.615, 10.856, 2.628], [7.7, 2.307, 11.054], [8.016, 10.22, 6.616], [9.4, 4.223, 5.582], [5.311, 0.369, 1.026], [7.434, 2.783, 2.84], [4.048, 13.504, 7.217], [1.931, 2.132, 8.209], [10.289, 3.362, 13.754], [13.482, 3.3, 7.244], [13.474, 3.141, 0.588], [2.532, 8.718, 8.329], [4.125, 1.478, 4.577], [12.33, 1.285, 3.499], [9.395, 6.012, 11.117], [7.611, 6.307, 1.513], [12.054, 13.133, 8.178], [3.59, 7.073, 13.738], [5.987, 3.666, 13.807], [4.024, 7.008, 7.696], [7.733, 6.93, 7.9], [9.159, 9.695, 13.715], [13.613, 10.273, 5.933], [11.444, 0.811, 5.644], [0.388, 7.857, 7.756], [1.116, 13.415, 10.013], [1.537, 10.927, 2.021], [11.186, 8.79, 13.031], [10.15, 7.857, 4.805], [8.848, 13.434, 0.697], [0.761, 6.963, 1.818], [3.731, 13.071, 0.979], [12.366, 9.881, 9.865], [12.55, 0.8, 12.29], [0.107, 9.317, 13.343], [5.275, 10.475, 9.136], [2.572, 2.632, 1.126], [7.346, 1.559, 6.841], [6.547, 14.024, 9.954], [13.342, 6.139, 11.002], [7.278, 4.692, 8.472], [4.1, 11.644, 4.417], [13.19, 12.274, 4.7], [8.323, 0.57, 12.68], [1.786, 4.796, 5.489], [5.037, 9.177, 1.502], [3.006, 12.673, 11.162], [11.198, 3.176, 9.856], [6.613, 8.138, 11.747], [0.217, 13.98, 0.6], [4.226, 5.331, 2.472], [1.119, 11.852, 8.228], [1.109, 1.664, 12.04], [0.11, 1.717, 3.891], [8.587, 11.785, 8.217], [6.437, 7.414, 4.868], [11.967, 7.752, 0.565], [7.472, 13.732, 4.11], [6.11, 11.72, 12.913], [3.489, 1.71, 12.041], [4.223, 8.239, 11.828], [1.314, 8.932, 11.378], [12.616, 5.004, 3.709], [4.201, 2.729, 8.403], [13.597, 7.118, 3.478], [10.342, 9.792, 6.068], [8.322, 10.386, 2.817]]}}, "structure_relaxed_by_dft": {"cubic_cell_side_angstrom": 14.435, "positions_angstrom": {"As": [[4.525, 8.552, 5.934], [14.171, 7.148, 14.065], [13.238, 14.079, 6.287], [6.111, 13.878, 12.363], [7.195, 12.337, 2.118], [1.103, 4.413, 7.742], [2.571, 12.968, 3.03], [12.355, 14.264, 14.321], [7.03, 3.823, 6.318], [12.453, 3.138, 12.784]], "Ge": [[11.278, 5.582, 9.863], [4.706, 12.59, 9.422], [9.598, 6.295, 6.626], [6.092, 0.884, 3.281], [0.823, 1.694, 14.331], [4.989, 1.045, 6.818], [13.256, 11.293, 8.149], [14.118, 3.831, 4.924], [6.805, 10.206, 11.053], [13.941, 8.279, 9.948], [9.461, 3.608, 11.466], [6.228, 4.386, 1.604], [10.231, 11.394, 0.305], [5.683, 7.204, 2.619], [3.706, 3.406, 13.569], [3.355, 9.863, 2.988]], "Se": [[2.715, 8.067, 4.391], [12.14, 12.006, 13.482], [9.022, 10.524, 10.211], [2.409, 5.192, 12.695], [11.596, 6.696, 7.833], [10.612, 10.644, 2.538], [7.661, 2.179, 10.983], [7.883, 10.118, 6.613], [9.396, 4.093, 5.799], [5.406, 0.446, 1.046], [7.472, 2.794, 2.895], [4.159, 13.278, 7.213], [1.847, 2.155, 8.014], [10.218, 3.208, 13.683], [13.414, 3.355, 7.165], [13.427, 3.059, 0.552], [2.52, 8.721, 8.379], [4.126, 1.316, 4.577], [12.188, 1.46, 3.41], [9.323, 5.964, 11.151], [7.621, 6.316, 1.567], [12.016, 13.305, 8.247], [3.514, 6.992, 13.761], [6.027, 3.76, 13.765], [3.927, 6.965, 7.67], [7.639, 6.88, 7.9], [9.177, 9.545, 13.621], [13.445, 10.43, 5.878], [11.374, 1.028, 5.613], [0.343, 8.043, 7.709], [1.224, 13.461, 9.937], [1.552, 11.009, 1.974], [11.146, 8.572, 12.863], [10.027, 7.709, 4.758], [8.9, 13.335, 0.711], [0.782, 7.036, 1.867], [3.743, 13.164, 0.933], [12.343, 10.035, 9.948], [12.554, 0.803, 12.104], [0.145, 9.431, 13.312], [5.295, 10.28, 9.195], [2.612, 2.611, 1.121], [7.327, 1.476, 6.917], [6.614, 13.804, 10.016], [13.285, 6.237, 10.995], [7.158, 4.675, 8.583], [4.206, 11.642, 4.284], [12.508, 12.316, 4.802], [8.242, 0.574, 12.785], [1.677, 4.957, 5.427], [4.984, 9.124, 1.399], [2.996, 12.52, 11.123], [11.149, 3.204, 9.793], [6.578, 7.949, 11.753], [0.267, 13.881, 0.423], [4.24, 5.296, 2.541], [1.095, 11.963, 8.102], [1.196, 1.785, 11.941], [0.056, 1.763, 3.785], [8.577, 11.649, 8.201], [6.406, 7.472, 4.847], [11.902, 7.415, 0.386], [7.578, 13.687, 4.12], [6.179, 11.52, 12.964], [3.563, 1.672, 11.992], [4.191, 8.178, 11.86], [1.326, 8.954, 11.347], [12.527, 5.015, 3.574], [4.144, 2.591, 8.379], [13.498, 7.15, 3.453], [10.176, 9.679, 5.978], [8.313, 10.27, 2.722]]}}, "run_times": ["melt and quench on a learned NEP in LAMMPS, and an anneal on PET-MAD-S 1.6, 6 runs (97 to 102 atoms): 992 to 1,081 s each on 4 vCPUs (AMD EPYC).", "r²SCAN+rVV10 relaxation in VASP, 6 runs (97 to 102 atoms): 356 to 1,862 s each on 16 vCPUs (AMD EPYC, Intel Xeon).", "r²SCAN response to a field in VASP, 4 runs (97 to 102 atoms): 925 to 2,216 s each on 16 vCPUs (AMD EPYC, Intel Xeon).", "r²SCAN+rVV10 force constants in VASP, 4 runs (97 to 102 atoms): 570 to 854 s each on 16 vCPUs (AMD EPYC, Intel Xeon).", "r²SCAN+rVV10 elastic constants in VASP, 6 runs (97 to 102 atoms): 662 to 1,036 s each on 16 vCPUs (AMD EPYC, Intel Xeon).", "HSE06 levels in VASP, 4 runs (97 to 102 atoms): 138 to 190 s each on 16 vCPUs (AMD EPYC, Intel Xeon).", "r²SCAN optical spectrum in VASP, 4 runs (97 to 102 atoms): 364 to 664 s each on 16 vCPUs (AMD EPYC, Intel Xeon)."]}